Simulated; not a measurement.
{"formula": "Ca6Se5S", "space_group": "C2/m", "property": "refractive index and optical absorption", "method": {"name": "r²SCAN+rVV10 by independent particles, moved to HSE06's gap, without excitons, local fields, phonons or spin–orbit coupling", "program": "dft", "known_error": "In our tests on 54 crystals with direct gaps over 1.2 eV, it missed the refractive index measured below the gap by 3% on average, while Abbe numbers were about a quarter too high, and absorption near the edge was often only half the measured."}, "notes": ["The onsets share the error of HSE06's gap. In our tests on 150 semiconductors to which it gave 1 to 4 eV, HSE06 missed the measured gap by 0.3 eV on average, and was up to about 1 eV too narrow in ionic ones.", "Coordinates of k are in the reciprocal axes of the conventional cell.", "The remaining notes are on the crystal's structure and ground state.", "The gap in r²SCAN+rVV10 is typically 20 to 30% too narrow, by our tests."], "caution": "Some of these results are doubtful; see the notes after them.", "values": {"refractive_index_at_long_wavelengths": 2.23, "electronic_permittivity": 4.96, "refractive_index_at_589_nm": 2.33, "birefringence_at_long_wavelengths": 0.0, "birefringence_at_589_nm": 0.0, "abbe_number": 17, "onset_of_direct_absorption_at_1_per_μm_eV": 3.92, "onset_above_band_gap_eV": 0.92, "onset_of_direct_absorption_at_10_per_μm_eV": 4.07, "direct_absorption_at_589_nm_per_μm": 0, "efficiency_of_an_ideal_solar_cell_0.5_μm_thick_by_direct_absorption_percent": 0.1}, "structure": {"cell": {"a": 7.19, "b": 12.452, "c": 7.188, "beta": 109.48}, "sites": [["Ca", "4i", 0.2551, 0, 0.7468], ["Ca", "8j", 0.246, 0.3364, 0.7471], ["Se", "2a", 0, 0, 0], ["Se", "4g", 0, 0.3324, 0], ["Se", "4h", 0, 0.1667, 0.5], ["S", "2d", 0, 0.5, 0.5]], "relaxed_in": "r²SCAN+rVV10", "starting_structure": "a calculated one from the Alexandria database"}, "ground_state": {"method": "r²SCAN+rVV10", "program": "dft", "energy_above_hull_meV_per_atom": 5, "magnetic_order": "none"}, "notes_on_the_results": {"notes": ["Every transition is moved up by 0.57 eV, which makes the least direct gap 3.73 eV, as in HSE06. The band gap in HSE06 is 3.01 eV, and without phonons nothing is absorbed between the two.", "The transition across r²SCAN+rVV10's least direct gap, at a point near k = (0, 0.85, 0), is forbidden or nearly so: its Kane energy 2|p|²/m is under 0.01 eV. The first transition at that point whose mean Kane energy is 1 eV or more lies 0.29 eV higher.", "The polarisations' onsets lie close together: their spread, from where one reaches 1 per μm to where all do, is 0.08 eV.", "Up to 11 eV, the mean ε₂, smoothed, has a peak of 7.9 at 6.9 eV.", "Sunlight (AM1.5G) offers 1.8 mA/cm² above the band gap of 3.01 eV, of which a film 500 nm thick on a mirror, with no reflection at its front, absorbs 0.0 by direct transitions. With only the radiative loss of a perfect absorber with that gap, a film's efficiency would be 0.1%. With so indirect a gap a real film also absorbs with a phonon's help, as silicon does, and could be far more efficient.", "Spin–orbit coupling, which is left out, narrows the least direct gap by 0.11 eV, and may move the onsets by as much."]}, "run_times": {"this_property": ["HSE06 single point with band energies (12 atoms, 36 k-points, bands at 2 k-points): 37 s on 16 vCPUs (AMD EPYC).", "r²SCAN+rVV10 single point with independent-particle optics, 2 runs (12 atoms, 4×4×4 k-mesh): 35 s (1 k-point for the optics, 55 empty bands) and 14 min (86 empty bands) on 4 vCPUs (AMD EPYC).", "Together these used 69 vCPU-minutes."]}}